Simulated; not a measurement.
{"film": "amorphous InGaZnO₄ of low density (5.53 g/cm³)", "defect": "an oxygen vacancy", "method": "Plane-wave PAW DFT in VASP 6.6.1, with the potentials In_d, Ga_d_GW, Zn, O and H, at 450 eV, in a periodic amorphous cell of about 72 metal atoms, made self-consistent at the one k-point (¼, ¼, ¼). Each run begins with a rough one in PBEsol, which in a charged cell gives a BRMIX warning, as it starts from neutral atoms. Every run is a single point at a structure that r²SCAN relaxed in our DFT code, in a cell that a learned potential had quenched. A defect's structure is a minimum from a search about one site. It needn't be the lowest there, nor its charge the stable one. The cell has one defect for about 100 O, and a uniform background cancels any charge. Its O are matched to the perfect film's by the least movement, which also names any vacant site, and a distance from the defect is from the nearest of that site and its H. r²SCAN and LAK are meta-GGAs, and HSE06 is a screened hybrid. A shift is a core electron's binding energy, as XPS sees it, less its element's mean in the perfect cell. An initial-state shift has no hole, and is that of the depth of r²SCAN's 1s level, for the metals too. A shift with the hole comes from the cost in total energy of taking an electron from one atom's O 1s, In 3d, Ga 2p or Zn 2p shell and out of the cell, while the valence electrons relax, without spin, and the atoms and the other core electrons are held. That cost less the 1s level's depth is set against its mean over eight O, or two atoms of that metal, drawn at random from the perfect cell, and the difference is added to the initial-state shift. A defect's cell is aligned with the perfect one on the levels of the half of the atoms that lie furthest from the defect. The atoms described are any hydroxyl's O, the nearest metal to any H on metal and, where electrons are trapped, the nearby metal or pair of metals whose spheres gain most s electrons in r²SCAN. Beside an H, those must also match the metals that hold the electrons in our DFT code. If that leaves no O or no metal, the most changed one is added, which is that within 4 Å whose 1s level the defect moves most, up or down. In, Ga and Zn count as bonded to O within 2.65, 2.35 and 2.5 Å, and to H within 2.45, 2.2 and 2.25, and H to O within 1.3.", "film's_making": "The film is modelled by 8 cubic, periodic and stoichiometric cells of 168 atoms, with no surface and no hydrogen of their own. A learned potential cooled each from a melt, at 10 K/ps from 1,900 to 700 K, in a swollen box that it then released, which left it less dense, with wider voids. r²SCAN relaxed the cells to zero pressure, though a cube keeps a shear stress of about 1 GPa, and aged them: it put a vacancy (neutral, and +2) or a proton at each O, or a hydride beside each metal atom, relaxed, undid that and relaxed again, and kept any form that was over 0.04 eV lower with no O–O or metal–metal bond. A wider search can still find lower ones. A sputtered or ALD film isn't made so, and its structure may differ.", "known_errors": "An initial-state shift can have the wrong sign beside a defect: in our first 450 or so defects, r²SCAN's hole added 0.4 to 1.0 eV at a hydroxyl, and took 0.3 to 1.0 eV from a metal with trapped electrons, 0.2 ± 0.1 from a hydride's metal and 0.1 ± 0.2 from an O beside a vacancy. Beside a charged defect that was alone, with no free carriers, the shifts would be roughly 0.2 eV higher for each positive charge and lower for each negative one, which can be 100% of them, and that isn't added. The few drawn atoms leave the zero of the shifts with a hole unsure by about 0.04 eV, or 8% of a shift of 0.5 eV. In five defects' cells, a cutoff of 600 eV or four k-points moved r²SCAN's shifts by at most 0.01 eV, or 2% of their mean size. Between gases, such shifts were within about 5% of those of PySCF with all electrons, though each metal had only two or three gases. No larger cell was tried, and no second code has repeated a film.", "lab_check": "Against hydroxyls' measured O 1s shifts in eight crystalline hydroxides and oxyhydroxides, r²SCAN's were 14% (0.16 eV) off on average, mostly too small, which passes our bar of 25%. LAK's and HSE06's were 12% off. In amorphous InGaZnO₄, ZnGa₂O₄ and ZnAl₂O₄, seven separations of O 1s from a metal's line, less the same in that metal's own oxide, were 92% (0.23 eV) off in r²SCAN, which misses that bar, though the sources themselves scatter by 0.1 to 0.3 eV. The shifts of metal–metal bonds in GaSe and InSe had the right sign and were 33% too small, but are too few for a test. No shift at a vacancy or a hydride was checked.", "series": "XPS shifts: oxygen vacancies in amorphous InGaZnO₄ of low density (5.53 g/cm³)", "cell": {"name": "cell 1, site 145", "atoms_with_no_defect": "In24 Ga24 Zn24 O96", "side_Å": 13.11, "film's_density_g/cm³": 5.53}, "charge": "0", "metals_about_the_vacant_site_in_the_perfect_film": "In3Ga", "atoms_within_4_Å_of_the_defect_or_described_below,_by_their_numbers_in_this_cell,_xyz_in_Å": "the vacant site: 0.00 0.00 0.00; O 91: -1.60 -0.61 0.14; In 3: -0.24 -1.91 1.02; Ga 28: -1.56 -0.05 -1.57; O 99: 1.45 1.43 0.97; In 13: 0.44 2.24 -0.64; In 8: 2.42 -1.33 0.14; O 121: 1.64 1.05 -2.02; O 147: -1.04 1.69 -2.04; O 162: -0.42 -1.07 -2.64; O 84: -0.60 -0.74 2.83; In 18: 0.70 0.91 2.81; Zn 48: 1.58 -0.75 -2.86; Zn 51: -3.42 -0.95 0.74; O 106: -1.29 3.48 0.03; O 158: -0.68 2.41 2.86; O 95: 3.84 0.23 0.04; O 90: 2.91 -1.83 -1.89; O 101: -3.27 0.06 -2.20; O 163: 2.39 -0.58 3.13; Zn 64: 0.36 1.64 -3.62", "atoms": [{"line": "O 1s of atom 91", "is": "the most changed O within 4 Å", "neighbours_(and_how_many_O_each_metal_has)": "Ga at 1.80 Å (4 O), Zn at 1.95 Å (4 O), In at 2.08 Å (3 O)", "from_the_defect_Å": 1.72, "in_the_perfect_film": "Zn at 1.91 Å (4 O), Ga at 1.94 Å (5 O), In at 2.06 Å (5 O)", "moved_from_there_Å": 1.14, "initial-state_shift_in_r²SCAN_eV": 0.39, "of_which_the_change_from_the_perfect_film_eV": 0.78, "shift_with_the_hole_eV": {"r²SCAN": 0.54, "LAK": 0.56, "HSE06": 0.55}}, {"line": "In 3d of atom 3", "is": "a metal with a share of the trapped electrons", "neighbours": "O at 2.08, 2.18 and 2.18 Å; nearest metal In at 2.87 Å", "from_the_defect_Å": 2.18, "in_the_perfect_film": "O at 2.06, 2.07, 2.15, 2.19 and 2.32 Å; nearest metal Ga at 3.13 Å", "moved_from_there_Å": 0.38, "s_electrons_gained_in_r²SCAN": 0.15, "initial-state_shift_in_r²SCAN_eV": 1.0, "of_which_the_change_from_the_perfect_film_eV": 0.85, "shift_with_the_hole_eV": {"r²SCAN": 0.56, "LAK": 0.59, "HSE06": 0.6}}, {"line": "In 3d of atom 8", "is": "a metal with a share of the trapped electrons", "neighbours": "O at 2.06, 2.11 and 2.14 Å; nearest metal In at 2.87 Å", "from_the_defect_Å": 2.76, "in_the_perfect_film": "O at 2.13, 2.15, 2.17, 2.25, 2.29 and 2.46 Å; nearest metal Zn at 3.02 Å", "moved_from_there_Å": 0.79, "s_electrons_gained_in_r²SCAN": 0.11, "initial-state_shift_in_r²SCAN_eV": 0.46, "of_which_the_change_from_the_perfect_film_eV": 0.42, "shift_with_the_hole_eV": {"r²SCAN": 0.04, "LAK": 0.01, "HSE06": 0.03}}], "other_atoms_within_4_Å": {"columns": "the atom (and its neighbours), its distance from the defect in Å, its initial-state shift in r²SCAN, and the change in that from the perfect film, in eV", "rows": ["Ga 28 (4 O, was 5 O) 2.22 0.08 0.44", "O 99 (In2Zn, was In3Zn) 2.26 0.15 0.38", "In 13 (5 O, was 6 O) 2.38 0.24 0.33", "O 121 (InZn3, was In2Zn2) 2.81 0.04 0.23", "O 147 (InGaZn2) 2.84 0.31 0.53", "O 162 (Ga2Zn) 2.88 0.54 0.37", "O 84 (In3Zn) 2.98 0.66 0.24", "In 18 (5 O) 3.04 -0.02 0.26", "Zn 48 (4 O) 3.35 -0.04 0.01", "Zn 51 (4 O) 3.63 0.27 0.34", "O 106 (In3Zn) 3.71 0.47 0.16", "O 158 (In2Zn) 3.81 -0.38 0.20", "O 95 (In2Zn2) 3.85 -0.14 0.33", "O 90 (InGaZn2, was InGaZn) 3.92 -0.53 -0.40", "O 101 (InGaZn) 3.94 -0.12 0.30", "O 163 (InGaZn) 3.97 0.26 0.64", "Zn 64 (5 O, was 4 O) 3.99 -0.19 -0.04"]}, "initial-state_shifts_in_r²SCAN_of_the_cell's_95_O": {"mean_change_from_the_perfect_film_of_the_12_within_4_Å_eV": 0.31, "greatest_eV": {"here": 0.99, "at_the_same_sites_in_the_perfect_film": 1.17}, "number_over_+0.8_eV": {"here": 1, "at_the_same_sites_in_the_perfect_film": 2}}, "mean_seconds_for_one_hole_on_16_vCPUs,_with_the_last_two_starting_from_r²SCAN's_orbitals": {"the start in PBEsol": 245, "r²SCAN": 394, "LAK": 499, "HSE06": 2487}, "run_times": ["r²SCAN ground state, with core levels and field gradients, in VASP, 2 runs (167 to 168 atoms): 587 to 1,008 s each on 16 vCPUs (AMD EPYC, Intel Xeon).", "single points with a core hole in r²SCAN, then LAK, then HSE06, in VASP, 3 runs (167 atoms): 3,180 to 4,247 s each on 16 vCPUs (AMD EPYC, Intel Xeon).", "LAK ground state, with core levels and field gradients, in VASP (167 atoms): 856 s on 16 vCPUs (AMD EPYC).", "HSE06 ground state, with core levels and field gradients, in VASP (167 atoms): 2,574 s on 16 vCPUs (Intel Xeon)."]}